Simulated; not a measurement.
{"formula": "BaPdBi", "space_group": "P-6m2", "property": "plasma frequency and Fermi velocity", "method": {"name": "r²SCAN+rVV10", "program": "The DFT code and BoltzTraP2 26.3.1", "known_error": "In our tests on 28 metals, its plasma frequencies missed the measured ones by 13% in the median and were mostly too high, most of all in the magnets Fe and FeSn, at 1.7 and 2.6 times the measured."}, "notes": ["BoltzTraP2 interpolated the bands from 192 irreducible k-points. The sums over the Fermi surface are at 300 K, without spin–orbit coupling. The plasma frequency is Drude's, unscreened. All electrons are taken to have one mean free path λ, which isn't calculated. Correlations that make electrons heavier are left out."], "structure": {"cell": {"a": 4.711, "c": 4.855}, "sites": [["Ba", "1a", 0, 0, 0], ["Pd", "1d", "1/3", "2/3", 0.5], ["Bi", "1f", "2/3", "1/3", 0.5]], "relaxed_in": "r²SCAN+rVV10", "starting_structure": "a calculated one, made by putting other elements into a structure from the Materials Project or the Crystallography Open Database and relaxing it with the learned potential PET-OMat"}, "values": {"plasma_frequency_eV": 4.01, "rms_fermi_velocity_1e5_m_per_s": 5.24, "resistivity_times_mean_free_path_1e-16_ohm_m2": 18.4, "lowest_plasma_frequency_eV": 2.0, "highest_plasma_frequency_eV": 4.7, "resistivity_times_mean_free_path_along_best_axis_1e-16_ohm_m2": 14.4, "resistivity_times_mean_free_path_along_worst_axis_1e-16_ohm_m2": 42.1}, "ground_state": {"method": "r²SCAN+rVV10", "program": "dft", "energy_above_hull_meV_per_atom": 0, "magnetic_order": "none"}, "notes_on_the_results": {"notes": ["The plasma frequency is 4.70 eV in the ab plane and 2.00 along c, with a root mean square of 4.01. On their own k-mesh, these sums have 0.70 states per eV and atom at the Fermi level.", "The resistivity times λ is 14.4 × 10⁻¹⁶ Ω m² in the ab plane and 42.1 along c, with a harmonic mean of 18.4."]}, "run_times": {"this_property": ["r²SCAN+rVV10 single point with band energies, 3 runs (3 atoms, 648 k-points): from 14 s (bands at 84 k-points) to 20 s (bands at 320 k-points) on 4 vCPUs (AMD EPYC), summing to 51 s.", "BoltzTraP2, band interpolation and Boltzmann transport, 2 runs (3 atoms, 3 bands): 5 s (84 irreducible k-points) and 6 s (192 irreducible k-points) on 4 vCPUs (AMD EPYC).", "Together these used 4.1 vCPU-minutes."]}}